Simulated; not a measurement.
{"formula": "Y2N", "space_group": "R-3m", "property": "magnetic moments under pressure", "method": {"name": "r²SCAN+rVV10, from cells of slightly less and more volume with the shape and atoms relaxed, at 0 K", "program": "dft", "known_error": "In our tests of r²SCAN on three strongly magnetic metals, the net moment's fall with pressure was within 12% of the measured one in two of them, but three times too small in YFe₂, and in 29 crystals whose d ln m/d ln V was 1 or more, another meta-GGA found no magnetic order in half, and typically differed by a factor of two in the rest."}, "notes": ["Its molecules, chains or layers are only weakly bound to one another, so the modulus, and any slope per GPa, is rough."], "caution": "The crystal's structure or ground state is in some doubt; see the notes after the results.", "structure": {"cell": {"a": 3.509, "c": 17.685}, "sites": [["Y", "6c", 0, 0, 0.2585], ["N", "3a", 0, 0, 0]], "relaxed_in": "r²SCAN+rVV10", "starting_structure": "a calculated one from the Alexandria database"}, "values": {"log_moment_slope_with_log_volume": 1.84, "hydrostatic_bulk_modulus_GPa": 81.0}, "ground_state": {"method": "r²SCAN+rVV10", "program": "dft", "energy_above_hull_meV_per_atom": 81, "magnetic_order": "antiferromagnetic"}, "notes_on_the_results": {"notes": ["With 2% less and more volume (steps of 0.02 in ln V), and the shape and atoms relaxed, in the same magnetic order, the pressure changes by +1.68 and −1.56 GPa, which is a bulk modulus of 81.0 GPa. Each 1% of volume changes a by 0.29% and c by 0.43%.", "The integral of the spin density's size, which is 0.42 μB per atom, changes by −4.41% when squeezed and by +2.93% when stretched, so d ln m/d ln V is 1.84.", "The remaining notes are on the crystal's structure and ground state.", "Only some starts reach its moments, and DFT often gives such a metal moments that the real one lacks, so this one's may not be real."]}, "run_times": {"this_property": ["r²SCAN+rVV10 relaxation in a fixed cell, 5 runs (6 atoms, 784 k-points, spin-polarised): from 11 s (1 step) to 15 s (3 steps) on 16 vCPUs (AMD EPYC), summing to 67 s."]}}